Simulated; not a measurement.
{"formula": "Ca3Zn4Ga2", "space_group": "C2/m", "property": "electric field gradients and quadrupole couplings", "method": {"name": "r²SCAN", "program": "dft", "known_error": "In our tests on 74 crystals, 83 quadrupole couplings of various elements lay typically 10% from the measured ones, and within 25% four times in five, though small ones can be far off."}, "notes": ["The gradients are for atoms at rest. Vzz is the tensor's principal value of largest size. A coupling is the size of eQVzz/h, for the isotope's tabulated quadrupole moment Q (Stone, IAEA, INDC(NDS)-0833, 2021). A site's number counts its element's sites in the structure's order."], "caution": "Some of these results are doubtful; see the notes after them.", "structure": {"cell": {"a": 10.663, "b": 4.463, "c": 8.581, "beta": 111.15}, "sites": [["Ca", "2a", 0, 0, 0], ["Ca", "4i", 0.3391, 0, 0.3303], ["Zn", "4i", 0.0672, 0, 0.398], ["Zn", "4i", 0.2816, 0, 0.9464], ["Ga", "4i", 0.382, 0, 0.7162]], "relaxed_in": "r²SCAN", "starting_structure": "a calculated one from the Alexandria database"}, "values": {"sites": {"Ca1": {"Vzz_1e21_V_per_m2": 0.72, "asymmetry": 0.34, "isotope": "43Ca", "quadrupole_coupling_size_MHz": 0.713, "highest_NQR_line_MHz": 0.151}, "Ca2": {"Vzz_1e21_V_per_m2": 0.28, "asymmetry": 0.72, "isotope": "43Ca", "quadrupole_coupling_size_MHz": 0.277, "highest_NQR_line_MHz": 0.056}, "Zn1": {"Vzz_1e21_V_per_m2": 8.9, "asymmetry": 0.17, "isotope": "67Zn", "quadrupole_coupling_size_MHz": 26.3, "highest_NQR_line_MHz": 7.83}, "Zn2": {"Vzz_1e21_V_per_m2": 8.63, "asymmetry": 0.24, "isotope": "67Zn", "quadrupole_coupling_size_MHz": 25.5, "highest_NQR_line_MHz": 7.55}, "Ga": {"Vzz_1e21_V_per_m2": 10.4, "asymmetry": 0.06, "Vzz_axis": "at 87° to its shortest bond (to Zn)", "isotope": "69Ga", "quadrupole_coupling_size_MHz": 42.9, "highest_NQR_line_MHz": 21.5}}}, "ground_state": {"method": "r²SCAN", "program": "dft", "energy_above_hull_meV_per_atom": 21, "magnetic_order": "none"}, "notes_on_the_results": {"notes": ["By Löwdin's projections, Ga's p orbital along the axis of Vzz holds 0.94 electrons, and the two across it 1.13 each on average. These counts move charge from anions to cations, so they compare only between sites with like neighbours, and to about 0.03 electron. In our tests an imbalance of under 0.2 electron followed the gradient poorly.", "At Ca1, Ca2, Zn1 and Zn2, a coarser mesh of k-points may change the gradient by up to a quarter, or by 0.04 × 10²¹ V/m² where it is small."]}, "run_times": {"this_property": ["r²SCAN single point with electric field gradients, 2 runs (9 atoms): 19 s (960 k-points) and 27 s (2,268 k-points) on 16 vCPUs (AMD EPYC).", "r²SCAN single point (9 atoms, 480 k-points): 13 s on 16 vCPUs (AMD EPYC).", "Together these used 16 vCPU-minutes."]}}